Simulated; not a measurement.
{"formula": "TlCl4", "space_group": "C2/m", "property": "Bader charges", "method": {"name": "r²SCAN+rVV10, with Bader's analysis of the density", "program": "our DFT code", "known_error": "In our tests on over 100 crystals, our DFT code's and VASP's mean charges of an element differed by 0.01 e in the median, and by about 0.3 e at most, in perchlorates, where our DFT code's match a calculation with all the electrons."}, "notes": ["Sites are numbered by element in the order of the structure's list, and are given only where an element's atoms differ by 0.05 e or more.", "A Bader charge is not an oxidation state: in a salt it's usually smaller, and in an alloy it also counts how the atoms share the space.", "Our own script averages the atoms' charges, and gives any maximum of the density on a bond between two like atoms of a non-metal or metalloid to those atoms.", "The values leave out spin–orbit coupling.", "The remaining notes are on the crystal's structure and ground state.", "The gap of a halide in r²SCAN+rVV10 is typically 25 to 35% too narrow, by our tests."], "structure": {"cell": {"a": 6.583, "b": 11.387, "c": 8.793, "beta": 102.04}, "sites": [["Tl", "4g", 0, 0.1673, 0], ["Cl", "4i", 0.1059, 0, 0.8288], ["Cl", "4i", 0.3517, 0, 0.5085], ["Cl", "8j", 0.1277, 0.3239, 0.8256]], "relaxed_in": "r²SCAN+rVV10", "starting_structure": "a calculated one from the Open Quantum Materials Database"}, "values": {"mean_charges_e": {"Tl": 1.39, "Cl": -0.35}, "charges_of_unlike_sites_e": {"Cl1": -0.47, "Cl2": 0.0, "Cl3": -0.46}, "mean_basin_volumes_Å3": {"Tl": 17.6, "Cl": 30.7}}, "ground_state": {"method": "r²SCAN+rVV10", "program": "our DFT code", "energy_above_hull_meV_per_atom": 37, "magnetic_order": "none"}, "notes_on_the_results": {"notes": ["The basins leave out 13% of the cell, where the density is under 0.001 electrons per bohr³."]}, "run_times": {"this_property": ["Our DFT code, r²SCAN+rVV10 single point with Bader charges (10 atoms, 135 k-points): 8 s on 16 vCPUs (Intel Xeon)."]}}